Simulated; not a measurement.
{"formula": "ZnMnSiO4", "space_group": "Cmcm", "property": "magnetocrystalline anisotropy and orbital moments", "method": {"name": "r²SCAN with spin–orbit coupling, in the projected form, by second variation, without the spins' canting", "program": "dft", "known_error": "On insulators with first-row d³ or high-spin d⁵ ions in our tests, it missed the measured anisotropy by up to 0.35 meV per magnetic atom. On eight of those in the DFT code, second variation missed by up to 0.13 meV, which was half of that crystal's measured value, and gave the wrong sign for one with a tiny anisotropy. r²SCAN has no unique form for spins that can tilt. On 60 random magnets with small cells, in the DFT code but with older PAW data and coarser k-meshes, the spin–orbit part in its multicollinear form, which we trust less, differed from the projected form's by a median of 21%, and had the other sign for 6."}, "notes": ["These values belong to the calculated collinear order, which may well not be the real one, and another order would have others.", "Spin–orbit coupling is added to the collinear state by second variation. In r²SCAN the spin moments within atomic spheres are Mn ±4.24 μB. This calculation leaves out the U, so its moments and gap differ from the ground state's. Without spin–orbit coupling, and on a rough k-mesh, the gap is about 1.8 eV.", "The anisotropy is for 0 K, and includes the dipolar energy.", "The remaining notes are on the crystal's structure and ground state.", "In our tests on oxides of divalent Mn or Ni, the gap in r²SCAN with a U was mostly too narrow, by up to 1.8 eV.", "r²SCAN+U can choose the wrong magnetic order, or give one to a crystal that really has none."], "caution": "Some of these results are doubtful; see the notes after them.", "values": {"anisotropy_constant_MJ_per_m3": 0.06, "anisotropy_energy_meV_per_magnetic_atom": 0.029, "easy_axis": "b", "hard_axis": "c", "direction_is_clear_of_the_known_error": false}, "structure": {"cell": {"a": 5.738, "b": 8.728, "c": 6.126}, "sites": [["Zn", "4c", 0, 0.3364, 0.25], ["Mn", "4a", 0, 0, 0], ["Si", "4c", 0, 0.6446, 0.25], ["O", "8f", 0, 0.2467, 0.5349], ["O", "8g", 0.2237, 0.5247, 0.25]], "relaxed_in": "r²SCAN+U (U = 1.7 eV on Mn)", "starting_structure": "a calculated one from the Alexandria database"}, "ground_state": {"method": "r²SCAN+U", "program": "dft", "energy_above_hull_meV_per_atom": 28, "magnetic_order": "antiferromagnetic"}, "notes_on_the_results": {"notes": ["In the calculated order, spins are opposed in all of the Mn–Mn pairs at 3.06 Å. The real crystal's pattern can be another.", "The easiest direction comes out as b. Spins along a cost 0.0289 meV per magnetic atom more, and along c, the hardest, 0.1588. The barrier between the first two is K = 0.060 MJ/m³. K is less than semilocal functionals usually miss by in an insulator, so which direction is easier isn't settled.", "In meV per magnetic atom, the energy along a less that along b is made of +0.0225 from spin–orbit coupling in second variation and +0.0063 from the dipolar fields between the atoms (without a sample's shape). Half the change in each element's spin–orbit energy is Zn +0.0043, Mn +0.0163, Si +0.0005, O +0.0014. That splits what two elements cause together equally between them, and would add up to the first part if second order were exact.", "Orbital moments projected on orthogonalised (Löwdin) atomic orbitals are all under 0.002 μB.", "The dipolar part is summed over the spin density of the run without spin–orbit coupling. It leaves out each atom's field on itself, taking an atom to be all the points that lie nearest to it. With touching spheres as the atoms, it would be +0.0045 meV per magnetic atom, in place of +0.0063.", "In its projected form, r²SCAN sees the spin density only along the direction that is being tested, so a tilt of the spins away from that direction has no exchange field. Symmetry lets the spins cant when they lie along some of these directions. The projected form leaves out the energy of that canting, which can exceed the whole anisotropy, and reverse its sign. Second variation in the multicollinear form, which includes canting but can also give an ion a false anisotropy, above all one of spin ½, would make the whole energy along a less that along b +0.0343 meV per magnetic atom, in place of +0.0289.", "The finest k-mesh has 512 points, with a smearing of 0.05 eV. The directions are compared by their free energies at that smearing. The PAW data and the cutoff, of 594 eV, are the defaults of the DFT code."]}, "run_times": {"this_property": ["r²SCAN single point (14 atoms, 64 k-points, spin-polarised): 18 s on 4 vCPUs (Intel Xeon).", "NumPy and SciPy, dipolar sum over the spin density: 9 s on 4 vCPUs (Intel Xeon).", "r²SCAN single point with force-theorem magnetic anisotropy, continued from the converged state, 3 runs (14 atoms, 64 k-points, spin-polarised): from 36 s to 2.1 min (512-point k-mesh for the non-self-consistent bands) on 4 vCPUs (Intel Xeon), summing to 4.3 min.", "Together these used 19 vCPU-minutes."]}}